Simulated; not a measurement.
{"formula": "KHgAlBr4", "space_group": "Imma", "property": "relaxed structure and formation energy", "method": {"name": "r²SCAN+rVV10", "program": "our DFT code"}, "notes": ["A learned potential took the relaxation's first steps, and DFT finished it. No distortion of lower symmetry was looked for, except any that an order of spins or orbitals brings, so the crystal may be unstable against one.", "The values with spin–orbit coupling rest on a further run, with no atom moved. All the others leave it out. In our tests on six compounds, our DFT code and VASP differed by 0.01 eV per atom on average in the coupling's effect on the formation energy.", "The hull is built from a list of measured and predicted phases of these elements, in the same method. Most of those were relaxed by a learned potential and then loosely by DFT, which in a few left the potential's cell as it was.", "A label such as Br1 counts that element's sites, in the structure's order.", "The formation energy is relative to bcc K, solid Hg, fcc Al and solid Br₂.", "Our list of phases has no other structure of this formula, so none was compared.", "The gap of a halide in r²SCAN+rVV10 is typically 25 to 35% too narrow, by our tests."], "structure": {"cell": {"a": 7.751, "b": 10.256, "c": 12.672}, "sites": [["K", "4a", 0, 0, 0], ["Hg", "4c", 0.25, 0.25, 0.25], ["Al", "4e", 0, 0.25, 0.6385], ["Br", "8h", 0, 0.0587, 0.7318], ["Br", "8i", 0.2391, 0.25, 0.5267]], "relaxed_in": "r²SCAN+rVV10", "before_relaxation": {"source": "a calculated one from the Alexandria database", "space_group": "Imma", "cell": {"a": 7.955, "b": 10.684, "c": 13.313}, "sites": [["K", "4a", 0, 0, 0], ["Hg", "4c", 0.25, 0.25, 0.25], ["Al", "4e", 0, 0.25, 0.6327], ["Br", "8h", 0, 0.0665, 0.7239], ["Br", "8i", 0.2368, 0.25, 0.5257]]}}, "values": {"formation_energy_eV_per_atom": -1.235, "energy_above_hull_meV_per_atom": 112, "cohesive_energy_eV_per_atom": 2.85, "band_gap_eV": 2.6, "gap_is_direct": false, "least_direct_gap_eV": 2.98, "density_g_per_cm3": 3.87, "volume_Å3_per_atom": 35.98, "magnetic_order": "none", "formation_energy_with_spin_orbit_eV_per_atom": -1.22, "band_gap_with_spin_orbit_eV": 2.53, "least_direct_gap_with_spin_orbit_eV": 2.91, "dimensions_of_bonding": 3, "is_polar": false, "nearest_neighbours_Å": {"Al–Br": 2.29, "K–Br": 3.28, "Hg–Br": 3.51}, "neighbours": {"K": "6 Br (4 at 3.28 and 2 at 3.45 Å) [KBr₆ octahedron, angles 76 to 104°]", "Hg": "6 Br (2 at 3.51 and 4 at 3.72 Å)", "Al": "4 Br (2 at 2.29 and 2 at 2.33 Å) [AlBr₄ tetrahedron, angles 105 to 118°]", "Br1": "1 Al at 2.29 Å, 1 K at 3.45 Å and 2 Hg at 3.72 Å", "Br2": "1 Al at 2.33 Å, 2 K at 3.28 Å and 1 Hg at 3.51 Å"}, "shortest_distances_of_other_pairs_Å": {"Hg–Hg": 3.88}, "lowest_mixture_of_other_formulas": [{"formula": "KAlBr4", "space_group": "Pnna", "share_of_atoms": 0.857, "formation_energy_eV_per_atom": -1.573, "structure_is_by_analogy": true}, {"formula": "Hg", "share_of_atoms": 0.143}], "energy_above_that_mixture_meV_per_atom": 112}, "notes_on_the_results": {"notes": ["Through its 6 Br, Hg shares edges with 2 Hg, and corners with 6 Al. Through its 4 Br, Al shares corners with 6 Hg. That count leaves out K.", "No moments survive from a start with parallel spins.", "The band gap is indirect, from the zone-boundary point k = (0, 0, 1) to Γ. The least direct gap lies at the zone-boundary point k = (0, 0.5, 0.5). Here k is in the reciprocal axes of the conventional cell."], "on_the_method": {"known_error": "On compounds with a large volume per atom in our tests, it missed measured formation enthalpies by 0.06 eV per atom and volumes by 1.7% on average. Its competing phases and elements may have used any of our builds. Put on one zero, their energies agreed within 0.13 meV per atom in nine of ten, but about one magnetic run in fifty ended in another state."}}, "run_times": {"relaxation_and_ground_state": ["The learned potential PET-MAD, first guess at the structure, which DFT may not use (14 atoms): 9 s on 4 vCPUs (Intel Xeon).", "Our DFT code, r²SCAN+rVV10 single point, 2 runs (14 atoms): 13 s (16 k-points) and 35 s (3×3×3 k-mesh, spin-polarised) on 4 vCPUs (Intel Xeon).", "Our DFT code, r²SCAN+rVV10 relaxation, 2 runs (14 atoms): 8 s (75 k-points, 2 steps) and 11 s (3×3×3 k-mesh, 8 steps) on 16 vCPUs (Intel Xeon).", "Our DFT code, r²SCAN+rVV10 single point with band energies, 2 runs (14 atoms, 3×3×3 k-mesh): 6 s (bands at 21 k-points) and 10 s (bands at 36 k-points) on 16 vCPUs (Intel Xeon).", "Our DFT code, r²SCAN+rVV10+SOC single point with band energies (14 atoms, 16 k-points, bands at 10 k-points): 14 s on 16 vCPUs (Intel Xeon).", "Together these used 17 vCPU-minutes."]}}